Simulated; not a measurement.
{"formula": "MgCd3Se4", "space_group": "P-43m", "property": "Seebeck coefficient against doping and temperature", "of": {"carriers": "holes"}, "method": {"name": "Boltzmann equation at a constant relaxation time, on r²SCAN's bands with spin–orbit coupling and without rVV10", "program": "The DFT code and BoltzTraP2 26.3.1"}, "notes": ["BoltzTraP2 interpolated the bands from 67 k-points that symmetry leaves distinct, and misses further points near the edges by about 1 meV.", "Each mass is that of one parabolic band with as many holes and the same conductivity or Seebeck coefficient.", "While one sign of carrier conducts, the coefficient depends on how the relaxation time changes with energy, and not on its length. The second set of values has scattering in proportion to the density of states, which in doped crystals missed measurements by more, nearly always falling short, and sometimes had the wrong sign.", "Doping only moves the Fermi level in the static crystal's bands, which is crude at 10²¹ per cm³. Phonon drag and polarons are left out, and whether the crystal can be so doped or so heated isn't calculated.", "The remaining notes are on the crystal's structure and ground state.", "The gap in r²SCAN+rVV10 is typically 20 to 30% too narrow, by our tests."], "caution": "Some of these results are doubtful; see the notes after them.", "values": {"net_doping_per_cm3": [1e+18, 1e+19, 1e+20, 1e+21], "seebeck_coefficient_microvolt_per_K": {"300 K": [539, 343, 162, 55], "600 K": [643, 446, 255, 110], "900 K": [711, 513, 319, 153]}, "seebeck_coefficient_with_scattering_by_density_of_states_microvolt_per_K": {"300 K": [479, 284, 112, 20], "600 K": [575, 377, 188, 51], "900 K": [629, 435, 242, 83]}, "conductivity_over_relaxation_time_1e18_per_ohm_m_s": {"300 K": [0.03, 0.3, 2.9, 25], "600 K": [0.028, 0.28, 2.7, 24], "900 K": [0.026, 0.26, 2.5, 23]}, "undoped_seebeck_coefficient_microvolt_per_K": {"900 K": -608}, "undoped_seebeck_coefficient_with_scattering_by_density_of_states_microvolt_per_K": {"900 K": -820}, "undoped_conductivity_over_relaxation_time_1e18_per_ohm_m_s": {"900 K": 0.00058}, "undoped_carriers_of_each_sign_per_cm3": {"900 K": 3000000000000000.0}, "fermi_level_below_the_valence_band_top_eV": {"300 K": [-0.1, -0.04, 0.04, 0.21], "600 K": [-0.25, -0.13, 0.0, 0.2], "900 K": [-0.44, -0.26, -0.07, 0.17]}, "conductivity_mass_in_electron_masses": {"300 K": [0.93, 0.94, 0.97, 1.1], "600 K": [1.0, 1.0, 1.0, 1.2], "900 K": [1.1, 1.1, 1.1, 1.2]}, "seebeck_mass_in_electron_masses": {"300 K": [1.4, 1.4, 1.5, 1.9], "600 K": [1.6, 1.6, 1.6, 2.0], "900 K": [1.8, 1.8, 1.8, 2.1]}, "highest_power_factor_over_relaxation_time_1e10_W_per_m_K2_s": {"300 K": 8.0, "600 K": 29, "900 K": 54}, "doping_at_that_power_factor_per_cm3": {"300 K": 2e+20, "600 K": 1e+21, "900 K": 1e+21}, "seebeck_coefficient_at_that_power_factor_microvolt_per_K": {"300 K": 119, "600 K": 110, "900 K": 153}, "gap_of_these_bands_eV": 1.49}, "structure": {"cell": {"a": 6.057}, "sites": [["Mg", "1a", 0, 0, 0], ["Cd", "3c", 0, 0.5, 0.5], ["Se", "4e", 0.2446, 0.2446, 0.2446]], "relaxed_in": "r²SCAN+rVV10", "starting_structure": "a calculated one from the Open Quantum Materials Database"}, "ground_state": {"method": "r²SCAN+rVV10", "program": "dft", "energy_above_hull_meV_per_atom": 8, "magnetic_order": "none"}, "notes_on_the_results": {"notes": ["The bands have a gap of 1.49 eV, against a gap of 1.61 eV without spin–orbit coupling.", "Within 0.3 eV of their top, the valence bands have maxima at Γ (one valley, shared by 2 bands).", "The undoped values hang on the gap, and the coefficient above all on the assumption that electrons and holes have the same relaxation time. At 900 K they hold only for a perfect crystal, since a real one's defects can outnumber so few carriers. At 900 K the coefficient can be tens of μV/K off, since the sums count no state over 18 kT from the Fermi level. At 300 and 600 K the gap is too wide for the sums to give them.", "The highest power factor is sought among the dopings of 10¹⁷ to 10²¹ per cm³ that give the coefficient the carriers' own sign, and leave the Fermi level within 0.5 eV of the gap. At 600 and 900 K it is still rising at one of those limits."], "on_the_method": {"known_error": "In our only tests with gaps over 1 eV in r²SCAN, on three oxides and TiCoSb, whose gaps reach 2.2 eV, it fell short of all 14 measured coefficients, typically by a third."}}, "run_times": {"this_property": ["r²SCAN single point, 2 runs (8 atoms): 5 s (54 k-points) and 8 s (256 k-points) on 4 vCPUs.", "r²SCAN single point with band energies, 2 runs (8 atoms, 54 k-points): 3 s (bands at 2 k-points) and 10 s (bands at 19 k-points) on 4 vCPUs.", "r²SCAN+SOC single point with band energies, 3 runs (8 atoms, 54 k-points): from 16 s (bands at 20 k-points) to 21 s (bands at 50 k-points) on 16 vCPUs (AMD EPYC), summing to 54 s.", "r²SCAN+SOC single point with band energies (8 atoms, 54 k-points, bands at 2 k-points): 15 s on 4 vCPUs (AMD EPYC).", "BoltzTraP2, band interpolation and Boltzmann transport (8 atoms, 18 bands, 67 irreducible k-points): 8 s on 4 vCPUs (AMD EPYC).", "BoltzTraP2, band interpolation and search for valleys (8 atoms, 18 bands, 67 irreducible k-points): 5 s on 4 vCPUs (AMD EPYC).", "Together these used 18 vCPU-minutes."]}}